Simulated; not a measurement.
{"formula": "U2SnN2", "space_group": "I4/mmm", "property": "optical response and colour of a metal", "method": {"name": "r²SCAN", "program": "dft", "known_error": "In our tests on 21 metals, its reflectance near 633 nm missed the measured one by 4 percentage points in the median, but by 19 to 28 in copper, TiN and AuAl₂, and in an earlier test by 38 in VN."}, "notes": ["The spectrum is that of independent particles, without local fields or spin–orbit coupling. The free electrons' damping isn't calculated, but taken as 0.1 eV. The transitions between bands are smeared by 0.1 eV, and their lifetimes, which would smooth peaks and dips, are left out.", "A reflectance is a flat surface's at normal incidence, and the colour is that of its mirror reflection in daylight. They and ε are means over polarisations. The film is free-standing and has that mean ε, and the sunlight is AM1.5G. The sphere is far smaller than the wavelength, and a value for a range is a mean over photon energy.", "These are the figures of the magnetic order that is given, and can change much with that order. The plasma energy and colour can be far off if the moments are false. Correlation, which makes the electrons of a narrow f band heavier, is left out, so the real plasma energies are probably lower. r²SCAN misplaces the f levels of uranium, so the transitions from or to them are unreliable.", "The lowest plasmon is taken as the first energy at which ε₁ rises through zero with an ε₂ under 2, or under 5 if that zero is sharp. The strongest peak of energy loss can lie far higher. Over 8 eV ε₁ often grazes zero, so the plasmon can be many eV wide, and another zero could have counted. Its energy hasn't been tested against measurement.", "The remaining notes are on the crystal's structure and ground state.", "A partly filled 5f shell has several states in r²SCAN, and a calculation can end in one that is up to 0.1 eV per atom above the lowest, with another gap and another ranking of the magnetic orders. In our tests, r²SCAN's volumes for metals with moments on uranium ran from 4% too small to 7% too large. In our tests against measurement, r²SCAN bound U₂N₃ too strongly, by 0.12 to 0.15 eV per atom, though it had UN's formation energy right.", "DFT can miss strong correlation in the 5f bands of uranium, so the real states at the Fermi level may be quite different.", "r²SCAN can give a metal moments that are too large, or that the real one lacks, and can choose the wrong order."], "caution": "The crystal's structure or ground state is in some doubt; see the notes after the results.", "values": {"unscreened_plasma_energy_of_free_electrons_eV": 2.95, "least_unscreened_plasma_energy_over_polarisations_eV": 1.09, "polarisation_of_plasmon_and_onset": "across c", "lowest_plasmon_eV": 16.03, "interband_onset_eV": null, "reflectance_percent": {"450 nm": 41, "550 nm": 45, "633 nm": 48, "650 nm": 47}, "permittivity_at_633_nm": {"ε1": 8.2, "ε2": 18}, "interband_ε2": {"0.5 eV": 17, "0.75 eV": 19, "1 eV": 13, "1.25 eV": 13, "1.5 eV": 13, "2 eV": 18, "3 eV": 13, "5 eV": 7.0}, "colour_CIELAB": {"L*": 74, "a*": 0, "b*": 4, "C*": 4}, "sunlight_absorbed_by_an_opaque_piece_percent": 54, "daylight_through_a_10_nm_film_percent": 28, "width_of_hyperbolic_range_eV": 0.14, "absorption_of_a_small_sphere_in_water_um2_per_um3": {"400 to 700 nm": 14, "700 to 1350 nm": 5.6}, "mean_interband_ε2_from_800_to_2500_nm": 15}, "structure": {"cell": {"a": 3.888, "c": 12.788}, "sites": [["U", "4e", 0, 0, 0.3388], ["Sn", "2a", 0, 0, 0], ["N", "4d", 0, 0.5, 0.25]], "relaxed_in": "r²SCAN", "starting_structure": "a calculated one, made by putting other elements into a structure from the Materials Project or the Crystallography Open Database and relaxing it with the learned potential PET-OMat"}, "ground_state": {"method": "r²SCAN", "program": "dft", "energy_above_hull_meV_per_atom": 0, "magnetic_order": "ferromagnetic", "kind_of_order_is_decided_in_this_method": false}, "notes_on_the_results": {"notes": ["The free electrons' plasma energy is 2.95 eV (3.5 across c and 1.1 along c). The plasmon is given for light polarised across c, where the crystal conducts best. That polarisation's ε₁ first rises through zero at 0.95 eV, but with an ε₂ of 15 that is too damped to count as a plasmon. The lowest zero that is sharp, or has little loss, is the plasmon at 16.03 eV.", "Up to 8 eV, the mean ε₂ of the transitions between bands has a local peak of 18 at 2.0 eV. For light polarised across c, the ε₂ of the transitions between bands is already over 1 at 0.3 eV, the lowest energy that is looked at, so no onset is given. A clear window, in which it stays under 1 just above the plasmon, is looked for only where the plasmon lies under 5 eV.", "At 633 nm, depending on the polarisation, it reflects 46% across c and 50% along c, a contrast of 4 points.", "Between 0.5 and 5 eV, a small sphere of it in water absorbs with its most prominent peak at 4.18 eV, where its cross-section for each volume is 58 μm² per μm³ and ε is −1.0 + 4.7i for the polarisation that absorbs most. The sphere's plasmon needs ε₁ near −3.5 and a small ε₂.", "From 0.34 eV to 0.48 eV the crystal is hyperbolic: ε₁ is negative for one polarisation and positive for another, and in both larger in size than ε₂. The loss matters least at 0.43 eV, where ε is −44 + 34i across c and 20 + 15i along c. Its lower end is set by the positive ε₁, and just beyond it ε is 18 + 18i along c. Its upper end is set by the negative ε₁, and just beyond it ε is −29 + 29i across c.", "The remaining notes are on the crystal's structure and ground state.", "The ground state's moments on uranium are the spins alone, without the orbital moments that spin–orbit coupling brings. The real moments on uranium, and their order, may be quite different, and in many such metals they vanish.", "The magnetic order is undecided, since the lowest states are too close to rank with confidence."]}, "run_times": {"this_property": ["r²SCAN single point with independent-particle optics (5 atoms, 972 k-points, 53 empty bands, k·p interpolation between the k-points, spin-polarised): 91 min on 4 vCPUs (Intel Xeon)."]}}